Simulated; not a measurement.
{"series": "A molecule parts over two of the surface's atoms (the etchant: HX; the proton's relay: none; the surface: bare amorphous HfO₂; the earlier steps: 1 × HX on one O; the atoms to which its halves are drawn: Hf and OH)", "what_changes": "the halogen X", "about": "These values are gathered from the members' own records, and the series may have further members that aren't given here. A pair of members is compared in the methods that have both. The methods disagree on it if two put it in opposite orders, each by more than any stated margin, and it's otherwise too close to tell if one is within that margin. Signs are counted likewise. A percentage is null where the mean size is within the margin. Agreement between methods doesn't show that they're right.", "quantities": [{"quantity": "the barrier from the lowest earlier minimum on the surface to the saddle, in eV", "methods_and_checks": ["Plane-wave PAW DFT on slabs in the DFT code, with no zero-point terms. A learned potential proposed the structures, r²SCAN+rVV10 converged them, and any other method is a single point on those. This sort of step hasn't been checked against measurements. Where 17 saddles from the same search were set against experiments, mostly for small molecules on silicon and metals, r²SCAN+rVV10's energy from the gas was off by 0.38 eV on average (70% of their mean size), and too low in 16. RPBE has no dispersion term, so can put a state that dispersion binds, as it does a large adsorbed molecule, far too high. The methods' agreement is therefore also counted without it."], "members": [{"member": "F", "note": "Its own record lists a doubt. It counts from the gas bound at another site. It counts from an adsorbed form off the path, and 0.16 eV of it in r²SCAN+rVV10 is only the rise from there to the path's start. It's at O72, which its earlier steps chose, so other members may be at other sites of the glass.", "r²SCAN+rVV10": 0.22, "HSE06-D3(BJ)": 0.2, "rev-vdW-DF2": 0.18, "RPBE": 0.02, "ωB97M-V": 0.35}, {"member": "Cl", "note": "Its own record lists a doubt. It counts from the gas bound at another site. It counts from an adsorbed form off the path, and 0.32 eV of it in r²SCAN+rVV10 is only the rise from there to the path's start. It's at O72, which its earlier steps chose, so other members may be at other sites of the glass.", "r²SCAN+rVV10": 0.54, "HSE06-D3(BJ)": 0.58, "rev-vdW-DF2": 0.52, "RPBE": 0.32, "ωB97M-V": 0.74}, {"member": "Br", "note": "Its own record lists a doubt. It counts from the gas bound at another site. It's at O83, which its earlier steps chose, so other members may be at other sites of the glass.", "r²SCAN+rVV10": 1.45, "HSE06-D3(BJ)": 1.45, "rev-vdW-DF2": 1.43, "RPBE": 1.45, "ωB97M-V": 1.61}], "agreement": {"margin": 0.03, "all methods but RPBE": {"on_each_member's_sign": {"agree": 3, "disagree": 0}, "on_each_pair's_order": {"agree": 3, "disagree": 0}}, "all methods": {"on_each_member's_sign": {"agree": 2, "disagree": 0, "too_close_to_tell": 1}, "on_each_pair's_order": {"agree": 3, "disagree": 0}}, "HSE06-D3(BJ) against r²SCAN+rVV10": {"on_each_member's_sign": {"agree": 3, "disagree": 0}, "on_each_pair's_order": {"agree": 3, "disagree": 0}, "mean_difference": 0.00667, "mean_absolute_difference_as_percent_of_the_mean_size": 2.7, "mean_absolute_difference_in_changes_between_members_as_percent_of_their_mean_size": 4.9}, "rev-vdW-DF2 against r²SCAN+rVV10": {"on_each_member's_sign": {"agree": 3, "disagree": 0}, "on_each_pair's_order": {"agree": 3, "disagree": 0}, "mean_difference": -0.0267, "mean_absolute_difference_as_percent_of_the_mean_size": 3.6, "mean_absolute_difference_in_changes_between_members_as_percent_of_their_mean_size": 1.6}, "ωB97M-V against r²SCAN+rVV10": {"on_each_member's_sign": {"agree": 3, "disagree": 0}, "on_each_pair's_order": {"agree": 3, "disagree": 0}, "mean_difference": 0.163, "mean_absolute_difference_as_percent_of_the_mean_size": 22.2, "mean_absolute_difference_in_changes_between_members_as_percent_of_their_mean_size": 5.7}, "RPBE against r²SCAN+rVV10": {"on_each_member's_sign": {"agree": 2, "disagree": 0, "too_close_to_tell": 1}, "on_each_pair's_order": {"agree": 3, "disagree": 0}, "mean_difference": -0.14, "mean_absolute_difference_as_percent_of_the_mean_size": 19.0, "mean_absolute_difference_in_changes_between_members_as_percent_of_their_mean_size": 17.9}}}, {"quantity": "the largest rise on the whole way from the reactants to the products, any desorption included, in eV", "methods_and_checks": ["Plane-wave PAW DFT on slabs in the DFT code, with no zero-point terms. A learned potential proposed the structures, r²SCAN+rVV10 converged them, and any other method is a single point on those. This sort of step hasn't been checked against measurements. Where 17 saddles from the same search were set against experiments, mostly for small molecules on silicon and metals, r²SCAN+rVV10's energy from the gas was off by 0.38 eV on average (70% of their mean size), and too low in 16. RPBE has no dispersion term, so can put a state that dispersion binds, as it does a large adsorbed molecule, far too high. The methods' agreement is therefore also counted without it."], "members": [{"member": "F", "note": "Its own record lists a doubt. It's at O72, which its earlier steps chose, so other members may be at other sites of the glass. Once what leaves is taken away, F96 moves by 1.5 Å and bonds to Hf55. No path with both motions was calculated, and one may rise higher.", "r²SCAN+rVV10": 0.52, "HSE06-D3(BJ)": 0.51, "rev-vdW-DF2": 0.43, "RPBE": 0.1, "ωB97M-V": 0.48}, {"member": "Cl", "note": "Its own record lists a doubt. It counts from the gas bound at another site. It counts from an adsorbed form off the path, and 0.32 eV of it in r²SCAN+rVV10 is only the rise from there to the path's start. It's at O72, which its earlier steps chose, so other members may be at other sites of the glass. In r²SCAN+rVV10 its surface after the step lies 0.42 eV above the lowest product found, so a better way to the gas may need up to that much less. Once what leaves is taken away, Cl96 moves by 1.8 Å and bonds to Hf55. No path with both motions was calculated, and one may rise higher.", "r²SCAN+rVV10": 0.77, "HSE06-D3(BJ)": 0.69, "rev-vdW-DF2": 0.68, "RPBE": 0.36, "ωB97M-V": 0.75}, {"member": "Br", "note": "Its own record lists a doubt. It counts from the gas bound at another site. It's at O83, which its earlier steps chose, so other members may be at other sites of the glass. In r²SCAN+rVV10 its surface after the step lies 0.50 eV above the lowest product found, so a better way to the gas may need up to that much less. Once what leaves is taken away, Br96 moves by 2.0 Å and bonds to Hf69 and Hf64. No path with both motions was calculated, and one may rise higher.", "r²SCAN+rVV10": 1.59, "HSE06-D3(BJ)": 1.45, "rev-vdW-DF2": 1.56, "RPBE": 1.45, "ωB97M-V": 1.61}], "agreement": {"margin": 0.03, "all methods but RPBE": {"on_each_member's_sign": {"agree": 3, "disagree": 0}, "on_each_pair's_order": {"agree": 3, "disagree": 0}}, "all methods": {"on_each_member's_sign": {"agree": 3, "disagree": 0}, "on_each_pair's_order": {"agree": 3, "disagree": 0}}, "HSE06-D3(BJ) against r²SCAN+rVV10": {"on_each_member's_sign": {"agree": 3, "disagree": 0}, "on_each_pair's_order": {"agree": 3, "disagree": 0}, "mean_difference": -0.0767, "mean_absolute_difference_as_percent_of_the_mean_size": 8.0, "mean_absolute_difference_in_changes_between_members_as_percent_of_their_mean_size": 12.1}, "rev-vdW-DF2 against r²SCAN+rVV10": {"on_each_member's_sign": {"agree": 3, "disagree": 0}, "on_each_pair's_order": {"agree": 3, "disagree": 0}, "mean_difference": -0.07, "mean_absolute_difference_as_percent_of_the_mean_size": 7.3, "mean_absolute_difference_in_changes_between_members_as_percent_of_their_mean_size": 5.6}, "ωB97M-V against r²SCAN+rVV10": {"on_each_member's_sign": {"agree": 3, "disagree": 0}, "on_each_pair's_order": {"agree": 3, "disagree": 0}, "mean_difference": -0.0133, "mean_absolute_difference_as_percent_of_the_mean_size": 2.8, "mean_absolute_difference_in_changes_between_members_as_percent_of_their_mean_size": 5.6}, "RPBE against r²SCAN+rVV10": {"on_each_member's_sign": {"agree": 3, "disagree": 0}, "on_each_pair's_order": {"agree": 3, "disagree": 0}, "mean_difference": -0.323, "mean_absolute_difference_as_percent_of_the_mean_size": 33.7, "mean_absolute_difference_in_changes_between_members_as_percent_of_their_mean_size": 26.2}}}, {"quantity": "the saddle's energy from the gas, in eV", "methods_and_checks": ["Plane-wave PAW DFT on slabs in the DFT code, with no zero-point terms. A learned potential proposed the structures, r²SCAN+rVV10 converged them, and any other method is a single point on those. This sort of step hasn't been checked against measurements. Where 17 saddles from the same search were set against experiments, mostly for small molecules on silicon and metals, r²SCAN+rVV10's energy from the gas was off by 0.38 eV on average (70% of their mean size), and too low in 16. RPBE has no dispersion term, so can put a state that dispersion binds, as it does a large adsorbed molecule, far too high. The methods' agreement is therefore also counted without it."], "members": [{"member": "F", "note": "Its own record lists a doubt. It's at O72, which its earlier steps chose, so other members may be at other sites of the glass.", "r²SCAN+rVV10": -0.41, "HSE06-D3(BJ)": -0.29, "rev-vdW-DF2": -0.3, "RPBE": 0.03, "ωB97M-V": -0.21}, {"member": "Cl", "note": "Its own record lists a doubt. It's at O72, which its earlier steps chose, so other members may be at other sites of the glass.", "r²SCAN+rVV10": -0.08, "HSE06-D3(BJ)": -0.04, "rev-vdW-DF2": 0.01, "RPBE": 0.36, "ωB97M-V": 0.15}, {"member": "Br", "note": "Its own record lists a doubt. It's at O83, which its earlier steps chose, so other members may be at other sites of the glass.", "r²SCAN+rVV10": 0.74, "HSE06-D3(BJ)": 0.69, "rev-vdW-DF2": 0.83, "RPBE": 1.37, "ωB97M-V": 0.93}], "agreement": {"margin": 0.03, "all methods but RPBE": {"on_each_member's_sign": {"agree": 2, "disagree": 1}, "on_each_pair's_order": {"agree": 3, "disagree": 0}}, "all methods": {"on_each_member's_sign": {"agree": 1, "disagree": 1, "too_close_to_tell": 1}, "on_each_pair's_order": {"agree": 3, "disagree": 0}}, "HSE06-D3(BJ) against r²SCAN+rVV10": {"on_each_member's_sign": {"agree": 3, "disagree": 0}, "on_each_pair's_order": {"agree": 3, "disagree": 0}, "mean_difference": 0.0367, "mean_absolute_difference_as_percent_of_the_mean_size": 17.1, "mean_absolute_difference_in_changes_between_members_as_percent_of_their_mean_size": 14.8}, "rev-vdW-DF2 against r²SCAN+rVV10": {"on_each_member's_sign": {"agree": 2, "disagree": 0, "too_close_to_tell": 1}, "on_each_pair's_order": {"agree": 3, "disagree": 0}, "mean_difference": 0.0967, "mean_absolute_difference_as_percent_of_the_mean_size": 23.6, "mean_absolute_difference_in_changes_between_members_as_percent_of_their_mean_size": 1.7}, "ωB97M-V against r²SCAN+rVV10": {"on_each_member's_sign": {"agree": 2, "disagree": 1}, "on_each_pair's_order": {"agree": 3, "disagree": 0}, "mean_difference": 0.207, "mean_absolute_difference_as_percent_of_the_mean_size": 50.4, "mean_absolute_difference_in_changes_between_members_as_percent_of_their_mean_size": 3.5}, "RPBE against r²SCAN+rVV10": {"on_each_member's_sign": {"agree": 1, "disagree": 1, "too_close_to_tell": 1}, "on_each_pair's_order": {"agree": 3, "disagree": 0}, "mean_difference": 0.503, "mean_absolute_difference_as_percent_of_the_mean_size": 122.8, "mean_absolute_difference_in_changes_between_members_as_percent_of_their_mean_size": 16.5}}}, {"quantity": "the adsorption energy, in eV", "methods_and_checks": ["Plane-wave PAW DFT on slabs in the DFT code, with no zero-point terms. A learned potential proposed the structures, r²SCAN+rVV10 converged them, and any other method is a single point on those. This sort of step hasn't been checked against measurements. Where 17 saddles from the same search were set against experiments, mostly for small molecules on silicon and metals, r²SCAN+rVV10's energy from the gas was off by 0.38 eV on average (70% of their mean size), and too low in 16. RPBE has no dispersion term, so can put a state that dispersion binds, as it does a large adsorbed molecule, far too high. The methods' agreement is therefore also counted without it."], "members": [{"member": "F", "note": "Its own record lists a doubt. It's at O72, which its earlier steps chose, so other members may be at other sites of the glass.", "r²SCAN+rVV10": -0.63, "HSE06-D3(BJ)": -0.49, "rev-vdW-DF2": -0.48, "RPBE": 0.01, "ωB97M-V": -0.56}, {"member": "Cl", "note": "Its own record lists a doubt. It's at O72, which its earlier steps chose, so other members may be at other sites of the glass.", "r²SCAN+rVV10": -0.62, "HSE06-D3(BJ)": -0.63, "rev-vdW-DF2": -0.51, "RPBE": 0.05, "ωB97M-V": -0.59}, {"member": "Br", "note": "Its own record lists a doubt. It's at O83, which its earlier steps chose, so other members may be at other sites of the glass.", "r²SCAN+rVV10": -0.71, "HSE06-D3(BJ)": -0.75, "rev-vdW-DF2": -0.61, "RPBE": -0.08, "ωB97M-V": -0.68}], "agreement": {"margin": 0.03, "all methods but RPBE": {"on_each_member's_sign": {"agree": 3, "disagree": 0}, "on_each_pair's_order": {"agree": 2, "disagree": 0, "too_close_to_tell": 1}}, "all methods": {"on_each_member's_sign": {"agree": 1, "disagree": 1, "too_close_to_tell": 1}, "on_each_pair's_order": {"agree": 2, "disagree": 1}}, "HSE06-D3(BJ) against r²SCAN+rVV10": {"on_each_member's_sign": {"agree": 3, "disagree": 0}, "on_each_pair's_order": {"agree": 2, "disagree": 0, "too_close_to_tell": 1}, "mean_difference": 0.03, "mean_absolute_difference_as_percent_of_the_mean_size": 9.7, "mean_absolute_difference_in_changes_between_members_as_percent_of_their_mean_size": 200.0}, "rev-vdW-DF2 against r²SCAN+rVV10": {"on_each_member's_sign": {"agree": 3, "disagree": 0}, "on_each_pair's_order": {"agree": 2, "disagree": 0, "too_close_to_tell": 1}, "mean_difference": 0.12, "mean_absolute_difference_as_percent_of_the_mean_size": 18.4, "mean_absolute_difference_in_changes_between_members_as_percent_of_their_mean_size": 55.6}, "ωB97M-V against r²SCAN+rVV10": {"on_each_member's_sign": {"agree": 3, "disagree": 0}, "on_each_pair's_order": {"agree": 2, "disagree": 0, "too_close_to_tell": 1}, "mean_difference": 0.0433, "mean_absolute_difference_as_percent_of_the_mean_size": 6.6, "mean_absolute_difference_in_changes_between_members_as_percent_of_their_mean_size": 44.4}, "RPBE against r²SCAN+rVV10": {"on_each_member's_sign": {"agree": 1, "disagree": 1, "too_close_to_tell": 1}, "on_each_pair's_order": {"agree": 2, "disagree": 0, "too_close_to_tell": 1}, "mean_difference": 0.647, "mean_absolute_difference_as_percent_of_the_mean_size": 99.0, "mean_absolute_difference_in_changes_between_members_as_percent_of_their_mean_size": 44.4}}}, {"quantity": "the reaction energy, in eV", "methods_and_checks": ["Plane-wave PAW DFT on slabs in the DFT code, with no zero-point terms. A learned potential proposed the structures, r²SCAN+rVV10 converged them, and any other method is a single point on those. This sort of step hasn't been checked against measurements. Where 17 saddles from the same search were set against experiments, mostly for small molecules on silicon and metals, r²SCAN+rVV10's energy from the gas was off by 0.38 eV on average (70% of their mean size), and too low in 16. RPBE has no dispersion term, so can put a state that dispersion binds, as it does a large adsorbed molecule, far too high. The methods' agreement is therefore also counted without it."], "members": [{"member": "F", "note": "Its own record lists a doubt. It's at O72, which its earlier steps chose, so other members may be at other sites of the glass.", "r²SCAN+rVV10": -0.11, "HSE06-D3(BJ)": -0.04, "rev-vdW-DF2": -0.08, "RPBE": -0.18, "ωB97M-V": -0.08}, {"member": "Cl", "note": "Its own record lists a doubt. It's at O72, which its earlier steps chose, so other members may be at other sites of the glass. It's to the lowest product found. The path's own is +0.16 eV in r²SCAN+rVV10. The lowest product also has Hf24–O81, Hf79–O81 and Hf84–Cl94 formed, and Hf24–O51 and Hf79–Cl94 parted, which its energy includes. ", "r²SCAN+rVV10": -0.27, "HSE06-D3(BJ)": -0.38, "rev-vdW-DF2": -0.24, "RPBE": -0.33, "ωB97M-V": -0.29}, {"member": "Br", "note": "Its own record lists a doubt. It's at O83, which its earlier steps chose, so other members may be at other sites of the glass. It's to the lowest product found. The path's own is +0.88 eV in r²SCAN+rVV10.", "r²SCAN+rVV10": 0.38, "HSE06-D3(BJ)": 0.17, "rev-vdW-DF2": 0.45, "RPBE": 0.64, "ωB97M-V": 0.4}], "agreement": {"margin": 0.03, "all methods but RPBE": {"on_each_member's_sign": {"agree": 3, "disagree": 0}, "on_each_pair's_order": {"agree": 3, "disagree": 0}}, "all methods": {"on_each_member's_sign": {"agree": 3, "disagree": 0}, "on_each_pair's_order": {"agree": 3, "disagree": 0}}, "HSE06-D3(BJ) against r²SCAN+rVV10": {"on_each_member's_sign": {"agree": 3, "disagree": 0}, "on_each_pair's_order": {"agree": 3, "disagree": 0}, "mean_difference": -0.0833, "mean_absolute_difference_as_percent_of_the_mean_size": 51.3, "mean_absolute_difference_in_changes_between_members_as_percent_of_their_mean_size": 43.1}, "rev-vdW-DF2 against r²SCAN+rVV10": {"on_each_member's_sign": {"agree": 3, "disagree": 0}, "on_each_pair's_order": {"agree": 3, "disagree": 0}, "mean_difference": 0.0433, "mean_absolute_difference_as_percent_of_the_mean_size": 17.1, "mean_absolute_difference_in_changes_between_members_as_percent_of_their_mean_size": 6.2}, "ωB97M-V against r²SCAN+rVV10": {"on_each_member's_sign": {"agree": 3, "disagree": 0}, "on_each_pair's_order": {"agree": 3, "disagree": 0}, "mean_difference": 0.01, "mean_absolute_difference_as_percent_of_the_mean_size": 9.2, "mean_absolute_difference_in_changes_between_members_as_percent_of_their_mean_size": 7.7}, "RPBE against r²SCAN+rVV10": {"on_each_member's_sign": {"agree": 3, "disagree": 0}, "on_each_pair's_order": {"agree": 3, "disagree": 0}, "mean_difference": 0.0433, "mean_absolute_difference_as_percent_of_the_mean_size": 51.3, "mean_absolute_difference_in_changes_between_members_as_percent_of_their_mean_size": 50.8}}}]}